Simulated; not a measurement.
{"reaction": "Cr(vtms)(CO)5 → Cr(CO)5 + SiMe3(vinyl)", "what": "Loss of vtms from pentacarbonyl(vinyltrimethylsilane)chromium as a neutral molecule, in the gas", "ligands": {"vtms": "vinyltrimethylsilane", "CO": "carbonyl"}, "about": "Each species is calculated as one uncharged molecule in vacuum, in its lowest form found, whatever its form in a real solid, liquid or vapour. Molecules are chosen to fill series, and some have never been made.", "series": ["Loss of vtms from M(vtms)(CO)5 as a neutral molecule, in the gas", "Loss of L from Cr(CO)5L as a neutral molecule, in the gas"], "method": {"program": "The DFT code, in Gaussian basis sets, with all electrons and scalar relativity (X2C).", "structures": "Shapes, conformers and spins were searched with the learned potential OrbMol-v2. The lowest few of each spin were then relaxed in PBE0-D3(BJ), which also gave the harmonic vibrations. That used x2c-TZVPPall on C and H, and the energies' basis on other atoms.", "energies": "Single points on those structures, each with a search for lower electronic states, in x2c-TZVPPall (quadruple zeta from K on) with added diffuse functions, and with no counterpoise correction. Open shells are unrestricted, and so is a singlet where that lowers it. Each species has the spin that is lowest in ωB97M-V, which is the main method. ωB97M(2) is a double hybrid. Its second-order term can fail badly for a partly filled d shell, above all in the first row.", "CCSD(T)": "On restricted Hartree–Fock orbitals, in x2c-TZVPPall, plus MP2's change on going to x2c-QZVPPall with added diffuse functions. Hf to Hg instead have cc-pwCVTZ-PP and cc-pwCVQZ-PP, with core potentials. The valence is correlated, with any shells just under it, and the rest is frozen. It isn't extrapolated to a complete basis.", "thermal_terms": "An ideal gas at 1 bar, of rigid rotors with PBE0-D3(BJ)'s unscaled harmonic vibrations. The entropy of modes under about 100 cm⁻¹ is damped by Grimme's formula. Only one conformer counts, so entropies and free energies of floppy molecules are rough. All the methods share these terms, and the spin–orbit shift.", "charges_and_bond_orders": "Intrinsic charges and spin populations come from the DFT code's own form of intrinsic atomic orbitals, and bond orders are Wiberg–Mayer indices in similar orbitals.", "spin_orbit_coupling": "Only degenerate radicals' first-order lowering is counted, from their PBE0 orbitals, or for a free atom from the DFT code's built-in PBE atom."}, "check_against_measurements": "On 25 measured binding enthalpies of neutral ligands (mostly CO on transition metals, and amines and ethers on group 13), ωB97M-V is off by a mean of 13 kJ/mol (12%), and misses the marks that were set beforehand. Its changes between like molecules are 52% off, and 23 of the 27 clear ones have the right sign. The other methods' mean errors are PBE0-D3(BJ) 14% (a miss), r²SCAN-D4 17% (a miss), ωB97M(2) 27% (a miss), CCSD(T) 9.9% on 18. CCSD(T)'s leaves out 2 cases with a free Cu atom or opposed spins, withheld by a rule made after this check showed that such values can be far off.", "check_of_the_search": "Of 139 random reactions that were searched again, with 2.5 times the effort and other random starts, 0 of 263 species and 2 of 32 saddles came out over 4 kJ/mol lower. The largest fall in a barrier was 41 kJ/mol (13%). The reaction enthalpies moved by a mean of 0.1 kJ/mol (0.04%). That leaves out 1 whose repeat hadn't ended.", "doubts": ["Some of these results are doubtful; see the notes after them."], "products_less_reactants": {"enthalpy_at_298_K_kJ_per_mol": {"ωB97M-V": 112.3, "PBE0-D3(BJ)": 116.2, "r²SCAN-D4": 121.4, "ωB97M(2)": 143.7, "CCSD(T)": 132.0}, "agreement": "The 5 values agree on its sign. They span 31 kJ/mol, or 28% of ωB97M-V's.", "its_parts_kJ_per_mol": {"ωB97M-V electronic energy": 120.6, "spin–orbit shift": 0.0, "PBE0-D3(BJ) zero-point energy": -9.9, "heating to 298 K": 1.6}, "PBE0-D3(BJ)_entropy_at_298_K_J_per_mol_K": 194, "ωB97M-V_Gibbs_energy_at_1_bar_kJ_per_mol": {"298 K": 54, "500 K": 14, "700 K": -26}, "D3(BJ)_dispersion's_part_of_PBE0's_value_kJ_per_mol": 28.3}, "the_broken_bond_in_PBE0-D3(BJ)": {"ligand": "vtms", "binds": "by 2 of its 2 possible donor atoms", "distances_Å": {"Cr–C": [2.297, 2.333]}, "sum_of_those_bonds'_orders": 0.55, "ligand's_intrinsic_charge_e": -0.01, "ligand's_Bader_charge_e": -0.01, "electronic_energy_to_part_the_unrelaxed_fragments_kJ_per_mol": 160, "their_relaxation_afterwards_kJ_per_mol": {"the rest": -4, "the ligand": -31}}, "ceilings_on_the_rate": {"method": "A rough ceiling, as no path was searched: the equilibrium constant, times the rate at which the two products would rejoin if every collision of hard spheres 5 Å across did so, and at most kT/h. A barrier to rejoining, a change of spin or the need to line up makes the real rate lower, perhaps by powers of ten. It's the forward rate alone, in the high-pressure limit, so a small molecule at a reactor's pressure can be far slower, and a surface far faster. The rates aren't checked against measurements, and an error of 10 kJ/mol changes one 8-fold at 300 °C. The methods share their entropies, whose error can be tenfold too, and isn't in the spread.", "200 °C": {"log10_of_the_rate_per_s": {"ωB97M-V": 7.6, "PBE0-D3(BJ)": 7.1, "r²SCAN-D4": 6.6, "ωB97M(2)": 4.1, "CCSD(T)": 5.4}, "spread_across_methods_in_powers_of_ten": 3.5, "in_ωB97M-V": {"set_by": "the products' parting", "ΔH_kJ_per_mol": 111, "log10_of_the_prefactor_of_exp(−ΔH/RT)_per_s": 19.8}}, "300 °C": {"log10_of_the_rate_per_s": {"ωB97M-V": 9.7, "PBE0-D3(BJ)": 9.4, "r²SCAN-D4": 8.9, "ωB97M(2)": 6.9, "CCSD(T)": 7.9}, "spread_across_methods_in_powers_of_ten": 2.9, "in_ωB97M-V": {"set_by": "the products' parting", "ΔH_kJ_per_mol": 109, "log10_of_the_prefactor_of_exp(−ΔH/RT)_per_s": 19.7}}, "400 °C": {"log10_of_the_rate_per_s": {"ωB97M-V": 11.2, "PBE0-D3(BJ)": 10.9, "r²SCAN-D4": 10.5, "ωB97M(2)": 8.8, "CCSD(T)": 9.7}, "spread_across_methods_in_powers_of_ten": 2.4, "in_ωB97M-V": {"set_by": "the products' parting", "ΔH_kJ_per_mol": 108, "log10_of_the_prefactor_of_exp(−ΔH/RT)_per_s": 19.6}}}, "species": [{"species": "Cr(vtms)(CO)5", "name": "pentacarbonyl(vinyltrimethylsilane)chromium", "formula": "C10H12CrO5Si", "spin": "singlet", "spins_tried": ["singlet", "triplet", "quintet"], "starts_relaxed": {"by the learned potential": 42, "by DFT, until clearly higher": 4}, "in_PBE0-D3(BJ)": {"bonds_to_the_centre": [{"ligand": "vtms", "count": 1, "binds": "by 2 of its 2 possible donor atoms", "distances_Å": {"Cr–C": [2.297, 2.333]}, "sum_of_those_bonds'_orders": 0.55, "ligand's_intrinsic_charge_e": -0.01}, {"ligand": "CO", "count": 1, "distances_Å": {"Cr–C": 1.844}, "bond_order": 0.92, "relaxed_force_constant_N_per_m": 286, "ligand's_intrinsic_charge_e": -0.06}, {"ligand": "CO", "count": 4, "distances_Å": {"Cr–C": 1.882}, "bond_order": 0.77, "relaxed_force_constant_N_per_m": 254, "ligand's_intrinsic_charge_e": -0.07}], "angles_degrees": {"C–Cr–C": [87, 88, 89, 90, 92, 173, 177], "C–Cr–vtms": [88, 92, 94, 178]}, "centre's_charge_e": {"intrinsic": 0.38, "Bader": 1.16}, "dipole_moment_D": 3.27, "highest_filled_level_eV": -6.72, "orbital_gap_eV": 5.46, "zero_point_energy_kJ_per_mol": 524.5, "entropy_at_298_K_J_per_mol_K": 631, "strongest_harmonic_infrared_bands_[cm⁻¹,km/mol]": [[715, 310], [867, 182], [2066, 1701], [2074, 2624], [2173, 300]], "atoms_Å": "Cr 0.000 0.000 0.000; C -1.232 -0.425 1.891; C -0.970 -1.657 1.326; Si -2.346 -2.753 0.643; C -2.507 -4.134 1.902; C -3.944 -1.781 0.584; C -1.981 -3.510 -1.026; H -2.209 0.028 1.776; H -0.643 -0.045 2.718; H -0.104 -2.183 1.722; H -3.313 -4.817 1.623; H -2.728 -3.740 2.896; H -1.585 -4.717 1.968; H -4.230 -1.427 1.577; H -4.745 -2.433 0.226; H -3.901 -0.923 -0.087; H -1.061 -4.095 -1.012; H -2.800 -4.184 -1.292; H -1.898 -2.766 -1.819; C 0.964 0.898 -1.290; O 1.560 1.458 -2.089; C 0.684 -1.587 -0.746; O 1.161 -2.513 -1.209; C 1.503 0.059 1.138; O 2.427 0.115 1.803; C -1.466 -0.002 -1.186; O -2.296 0.061 -1.965; C -0.532 1.689 0.627; O -0.833 2.729 0.986"}}, {"species": "Cr(CO)5", "name": "pentacarbonylchromium", "formula": "C5CrO5", "spin": "singlet", "spins_tried": ["singlet", "triplet", "quintet"], "starts_relaxed": {"by the learned potential": 40, "by DFT, until clearly higher": 3}, "in_PBE0-D3(BJ)": {"bonds_to_the_centre": [{"ligand": "CO", "count": 4, "distances_Å": {"Cr–C": 1.893}, "bond_order": 0.79, "relaxed_force_constant_N_per_m": 225, "ligand's_intrinsic_charge_e": -0.07}, {"ligand": "CO", "count": 1, "distances_Å": {"Cr–C": 1.82}, "bond_order": 1.06, "relaxed_force_constant_N_per_m": 303, "ligand's_intrinsic_charge_e": -0.09}], "angles_degrees": {"C–Cr–C": [90, 179]}, "centre's_charge_e": {"intrinsic": 0.38, "Bader": 1.15}, "dipole_moment_D": 2.3, "highest_filled_level_eV": -7.08, "orbital_gap_eV": 3.7, "zero_point_energy_kJ_per_mol": 112.5, "entropy_at_298_K_J_per_mol_K": 430, "strongest_harmonic_infrared_bands_[cm⁻¹,km/mol]": [[463, 109], [682, 174], [701, 89], [2059, 860], [2081, 4323]], "atoms_Å": "Cr 0.000 0.000 0.000; C 1.654 0.601 -0.699; O 2.616 0.977 -1.177; C -0.803 0.420 -1.579; O -1.307 0.685 -2.572; C -1.668 -0.594 0.671; O -2.698 -0.934 1.015; C -0.367 1.746 0.633; O -0.617 2.809 0.955; C 0.353 -1.739 -0.661; O 0.535 -2.766 -1.116"}}, {"species": "SiMe3(vinyl)", "name": "vinyltrimethylsilane", "formula": "C5H12Si", "smiles": "C=C[Si](C)(C)C", "spin": "singlet"}], "notes_on_the_results": {"doubts": ["The DFT code warned of Cr(vtms)(CO)5 in CCSD(T) (failed full ci check), so that method's value is less sure."]}, "run_times": ["search over shapes, conformers and spins, with the learned potential OrbMol-v2, 3 runs (11 to 29 atoms): 61 to 519 s each on 4 vCPUs (AMD EPYC).", "PBE0-D3(BJ) relaxations and vibrations, in the DFT code (29 atoms): 2,767 s on 16 vCPUs (AMD EPYC).", "single points in four functionals, with PBE0's charges and bond orders, in the DFT code (29 atoms): 359 s on 16 vCPUs (AMD EPYC).", "PBE0-D3(BJ) relaxations and vibrations, in the DFT code, 2 runs (11 to 18 atoms): 46 to 739 s each on 8 vCPUs (AMD EPYC).", "single points in four functionals, with PBE0's charges and bond orders, in the DFT code, 2 runs (11 to 18 atoms): 44 to 358 s each on 8 vCPUs (AMD EPYC).", "CCSD(T) in a triple-zeta basis, and MP2 in a quadruple-zeta one, in the DFT code (29 atoms): 108 s on one H200.", "CCSD(T) in a triple-zeta basis, and MP2 in a quadruple-zeta one, in the DFT code, 2 runs (11 to 18 atoms): 98 to 528 s each on 16 vCPUs (AMD EPYC).", "PBE0-D3(BJ) single points of the two unrelaxed fragments, in the DFT code (11 atoms): 33 s on 8 vCPUs (AMD EPYC)."]}